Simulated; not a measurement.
{"formula": "C11H15ClN2O2", "space_group": "P2_1/m", "property": "relaxed structure and formation energy", "method": {"name": "r²SCAN+rVV10", "program": "dft", "known_error": "On molecular and organic crystals with hydrogen in our tests, none with a Hubbard U, it put 14 formation energies 0.1 eV per atom below their measured enthalpies, and made volumes 5% too small, on average. Its competing phases and elements may have used any of our builds. Put on one zero, their energies agreed within 0.13 meV per atom in nine of ten, but about one magnetic run in fifty ended in another state."}, "notes": ["The hull is built from a list of measured and predicted phases of these elements, in the same method. Most of those were relaxed by a learned potential and then loosely by DFT, which in a few left the potential's cell as it was.", "The formation energy leaves out zero-point energy, which matters with so much hydrogen, and in our tests those of compounds rich in N–H bonds lay 0.06 to 0.19 eV per atom below their measured enthalpies.", "The cohesive energy is relative to free atoms, and not to free molecules.", "An organic compound can lie far above the hull and still keep, since its bonds change only over high barriers.", "The groups are judged by their atoms' distances, and leave out bonds to metals.", "A label such as C1 counts that element's sites, in the structure's order.", "The formation energy is relative to graphite, H₂ molecules, O₂ molecules, N₂ molecules and Cl₂ molecules.", "Our list of phases has no other structure of this formula, so none was compared."], "caution": "Some of these results are doubtful; see the notes after them.", "structure": {"cell": {"a": 9.146, "b": 6.487, "c": 9.386, "beta": 102.15}, "sites": [["C", "2e", 0.0553, 0.25, 0.4802], ["C", "2e", 0.0744, 0.25, 0.6359], ["C", "2e", 0.2521, 0.25, 0.885], ["C", "2e", 0.423, 0.25, 0.9203], ["C", "2e", 0.6633, 0.25, 0.6645], ["C", "2e", 0.7877, 0.25, 0.4482], ["C", "2e", 0.7992, 0.25, 0.6005], ["C", "2e", 0.9127, 0.25, 0.3898], ["C", "2e", 0.9404, 0.25, 0.6889], ["C", "4f", 0.1984, 0.0538, 0.9494], ["H", "2e", 0.2952, 0.25, 0.6701], ["H", "2e", 0.4642, 0.25, 0.0381], ["H", "2e", 0.6943, 0.25, 0.7831], ["H", "2e", 0.9049, 0.25, 0.2735], ["H", "2e", 0.9473, 0.25, 0.805], ["H", "4f", 0.0783, 0.0287, 0.9153], ["H", "4f", 0.226, 0.0639, 0.0682], ["H", "4f", 0.2555, 0.5795, 0.9155], ["H", "4f", 0.4059, 0.6146, 0.3719], ["H", "4f", 0.466, 0.1131, 0.8753], ["O", "2e", 0.1529, 0.25, 0.2737], ["O", "2e", 0.308, 0.25, 0.4826], ["N", "2e", 0.1776, 0.25, 0.4084], ["N", "2e", 0.2105, 0.25, 0.7245], ["Cl", "2e", 0.6117, 0.25, 0.3339]], "relaxed_in": "r²SCAN+rVV10", "before_relaxation": {"source": "a measured one from the Crystallography Open Database", "space_group": "P2_1/m", "cell": {"a": 9.354, "b": 6.779, "c": 9.566, "beta": 102.72}, "sites": [["C", "2e", 0.0503, 0.25, 0.4851], ["C", "2e", 0.0701, 0.25, 0.6366], ["C", "2e", 0.2454, 0.25, 0.8838], ["C", "2e", 0.4129, 0.25, 0.9182], ["C", "2e", 0.668, 0.25, 0.6633], ["C", "2e", 0.7892, 0.25, 0.4515], ["C", "2e", 0.8011, 0.25, 0.6], ["C", "2e", 0.9114, 0.25, 0.3962], ["C", "2e", 0.9388, 0.25, 0.6871], ["C", "4f", 0.1935, 0.0629, 0.9465], ["H", "2e", 0.2793, 0.25, 0.6862], ["H", "2e", 0.4491, 0.25, 0.0202], ["H", "2e", 0.6979, 0.25, 0.7659], ["H", "2e", 0.9016, 0.25, 0.2973], ["H", "2e", 0.9464, 0.25, 0.7857], ["H", "4f", 0.0885, 0.055, 0.919], ["H", "4f", 0.2235, 0.0665, 0.0491], ["H", "4f", 0.2356, 0.5504, 0.9108], ["H", "4f", 0.3896, 0.6344, 0.3677], ["H", "4f", 0.4474, 0.1344, 0.878], ["O", "2e", 0.1449, 0.25, 0.2829], ["O", "2e", 0.2978, 0.25, 0.4861], ["N", "2e", 0.1712, 0.25, 0.4146], ["N", "2e", 0.2041, 0.25, 0.7258], ["Cl", "2e", 0.6168, 0.25, 0.3365]]}}, "values": {"formation_energy_eV_per_atom": -0.152, "energy_above_hull_meV_per_atom": 282, "cohesive_energy_eV_per_atom": 4.55, "band_gap_eV": 1.83, "gap_is_direct": false, "least_direct_gap_eV": 1.85, "density_g_per_cm3": 1.48, "volume_Å3_per_atom": 8.78, "magnetic_order": "none", "covalent_groups_of_non_metals_per_formula_unit": {"C11H15ClN2O2": 1}, "dimensions_of_bonding": 0, "is_polar": false, "nearest_neighbours_Å": {"H–N": 1.01, "C–H": 1.08, "O–N": 1.24, "C–N": 1.34, "C–C": 1.37, "C–Cl": 1.74}, "neighbours": {"C1 and C2": "2 C at 1.40 to 1.43 Å and 1 N at 1.34 to 1.42 Å", "C3": "1 N at 1.47 Å and 3 C at 1.53 Å", "C4, C5 and C10": "3 H at 1.09 Å and 1 C at 1.49 to 1.53 Å", "C6": "2 C at 1.37 and 1.41 Å (121° apart) and 1 Cl at 1.74 Å", "C7": "3 C (1 at 1.38, 1 at 1.41 and 1 at 1.49 Å)", "C8 and C9": "1 H at 1.08 Å and 2 C at 1.37 to 1.42 Å (C–C–C 121 to 124°)", "H1": "1 N at 1.01 Å, facing 1 O at 1.79 Å (N–H···O 135°)", "H2, H3, H4, H5, H6, H7, H8, H9 and H10": "1 C at 1.08 to 1.09 Å", "O1 and O2": "1 N at 1.24 to 1.25 Å", "N1": "2 O at 1.24 and 1.25 Å (121° apart) and 1 C at 1.42 Å", "N2": "1 H at 1.01 Å and 2 C at 1.34 and 1.47 Å (C–N–C 130°)", "Cl": "1 C at 1.74 Å"}, "lowest_mixture_of_other_formulas": [{"formula": "C", "share_of_atoms": 0.323}, {"formula": "NH3·H2O", "space_group": "Pbca", "share_of_atoms": 0.226, "formation_energy_eV_per_atom": -0.675}, {"formula": "NH4Cl", "space_group": "P-43m", "share_of_atoms": 0.194, "formation_energy_eV_per_atom": -0.706, "structure_is_from": "the Materials Project"}, {"formula": "CH4", "space_group": "I-43m", "share_of_atoms": 0.161, "formation_energy_eV_per_atom": -0.258, "structure_is_from": "the Materials Project"}, {"formula": "H2O", "space_group": "R-3", "share_of_atoms": 0.097, "formation_energy_eV_per_atom": -1.067, "structure_is_from": "the Materials Project"}], "energy_above_that_mixture_meV_per_atom": 282}, "measured": ["Measured at an unlisted temperature: a = 9.354 Å, b = 6.779 Å, c = 9.566 Å and β = 102.72° (Zhang et al., Acta Crystallographica E, 2004; COD 2204689). The relaxed volume is 8.0% smaller. In the measured cell, the relaxed fractional coordinates put every atom but H within 0.13 Å of its measured place, and every H within 0.27 Å. A measured place of H is often rough, above all where it was found with X-rays, which hardly see H and put it too near the atom that it is bonded to."], "notes_on_the_results": {"notes": ["DFT reaches this structure both by itself and after a learned potential has taken the relaxation's first steps. No distortion of lower symmetry was looked for, except any that an order of spins or orbitals brings, so the crystal may be unstable against one.", "Its volume ends 8% smaller than in the measured structure from which it began. The calculation leaves out thermal and zero-point expansion.", "The strongest bonds, judged by their lengths, form separate C₁₁H₁₅O₂N₂Cl groups, and the shortest contact between those is H–H at 2.21 Å. Between atoms other than H it is C–N at 3.25 Å.", "No moments survive from a start with parallel spins.", "The band gap is indirect, from the zone-boundary point k = (0.5, 0, −0.5) to the zone-boundary point k = (0, 0, 0.5). The least direct gap lies at the zone-boundary point k = (0, 0, 0.5). Here k is in the reciprocal axes of the conventional cell.", "In our tests on crystals of molecules, so narrow a gap in r²SCAN+rVV10 was typically 25 to 40% narrower than HSE06's, which may itself be too narrow."]}, "run_times": {"relaxation_and_ground_state": ["The learned potential PET-MAD, first guess at the structure, which DFT may not use (62 atoms): 23 s on 4 vCPUs (Intel Xeon).", "r²SCAN+rVV10 single point, 2 runs (62 atoms, 18 k-points, spin-polarised): 12 s each on 16 vCPUs (AMD EPYC).", "r²SCAN+rVV10 relaxation, 5 runs (62 atoms): from 10 s (18 k-points, 2 steps) to 23 s (18 k-points, 10 steps) on 16 vCPUs (AMD EPYC), summing to 80 s.", "r²SCAN+rVV10 single point with band energies, 2 runs (62 atoms, 18 k-points): 9 s (bands at 20 k-points) and 21 s (bands at 73 k-points) on 16 vCPUs (AMD EPYC).", "Together these used 37 vCPU-minutes."]}}